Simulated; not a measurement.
{"formula": "La4PtCu3", "space_group": "Pmm2", "property": "magnetic ground state among collinear orders", "method": {"name": "r²SCAN", "program": "dft", "known_error": "On metals with no moment on V to Ni or in an f shell in our tests, it told rightly whether a magnet has a net moment or is an antiferromagnet in 4 of 7, gave moments to 7 of 18 that have no magnetic order, and made weak magnets' moments several times too large. Its competing phases and elements may have used any of our builds. Put on one zero, their energies agreed within 0.13 meV per atom in nine of ten, but about one magnetic run in fifty ended in another state."}, "notes": ["The moments are spins alone, and a site's is that within a sphere whose radius is about 0.4 of its atom's shortest bond.", "A label such as La2 counts that element's sites, in the structure's order.", "The values with spin–orbit coupling rest on a further run, with no atom moved and the spins started along c. All the others leave it out."], "caution": "Some of these results are doubtful; see the notes after them.", "structure": {"cell": {"a": 4.012, "b": 4.599, "c": 10.94}, "sites": [["La", "1a", 0, 0, 0], ["La", "1b", 0, 0.5, 0.2771], ["La", "1c", 0.5, 0, 0.5048], ["La", "1d", 0.5, 0.5, 0.7761], ["Pt", "1a", 0, 0, 0.7177], ["Cu", "1b", 0, 0.5, 0.5682], ["Cu", "1c", 0.5, 0, 0.2015], ["Cu", "1d", 0.5, 0.5, 0.0732]], "relaxed_in": "r²SCAN", "starting_structure": "a calculated one from the Alexandria database"}, "values": {"magnetic_order": "ferromagnetic", "kind_of_order_is_decided_in_this_method": false, "net_moment_μB_per_formula_unit": 0.27, "magnetisation_T": 0.015, "site_moments_μB": {"La2": 0.05, "La3": 0.05}, "spin_polarisation_at_fermi_level_percent": -3, "with_spin_orbit": {"net_spin_moment_μB_per_formula_unit": 0.31}, "without_it_on_the_same_k_points": {"net_spin_moment_μB_per_formula_unit": 0.34}}, "ground_state": {"method": "r²SCAN", "program": "dft", "energy_above_hull_meV_per_atom": 30}, "notes_on_the_results": {"notes": ["The polarisation is averaged over about 0.1 eV, and is negative since it favours the minority spin.", "The magnetic order is undecided, since a rougher run with opposed spins, which are slight within the atomic spheres, ended near or below parallel spins and wasn't followed up. The values are for the lowest of the other states. DFT often gives a metal weak moments that the real one lacks, so this one's may not be real.", "No state is clearly lower than this one, of those found from seven collinear starts. One rougher run, whose opposed spins are slight within the atomic spheres, ended 1.1 meV per magnetic atom above parallel spins, and isn't counted among the other states. The atoms that count as magnetic here are half of the La."]}}